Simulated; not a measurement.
{"material": "amorphous SiO₂/largely crystalline HfO₂ with an oxide layer of 50% La and 50% Pm", "family": "dipole layers between amorphous silica and largely crystalline hafnia", "design": {"dopant": "La", "codopant": "Pm", "share": 50}, "added_cations_1e14_per_cm2": {"La": 3.63, "Pm": 3.63}, "method": "Learned potentials made this structure. NEP89 quenched the two films, and PET-MAD relaxed them, and then, with every mass set to 25 u, melted the middle of the stack at 5000 K, held it at 3200 K for 4.5 ps, cooled it to 1400 K in 9 ps and then to 100 K, and relaxed it. r²SCAN in our DFT code at 500 eV (PAW, Γ point, dipole correction) then relaxed it for up to 12 steps, towards 0.12 eV/Å. Atoms tagged 0 stayed where the potentials put them, and those tagged 2 moved as one body. The undoped stacks' and crystalline oxides' values were calculated beforehand in our DFT code, with the same PAW files. A threshold shift is the vacuum step of a blank, which is the same stack with a layer of HfO₂, less this stack's. The learned potential is poor for open 4f shells, so it melted La in place of Pm, and only the DFT relaxation tells the two apart. There Pm is trivalent, with its 4f electrons held in the core, so their levels are left out of the gap.", "check_against_measurements": "This method missed its check: for six elements, differences between mean shifts were 0.32 V off, where 0.25 was allowed and predicting no change gives 0.44. That supports a large change's direction, and not its size. The other quantities are unchecked. No measured shift was compared for Pm.", "limits": "There is no silicon channel, gate metal or fixed charge, and the layer was put at the interface by hand. The potentials have no explicit long-range electrostatics. PET-MAD's energies favour large dipoles more than r²SCAN's do, so it probably exaggerates differences between layers. The slab's free faces can set its gap. The melt's height is fixed by an assumed volume for each oxide, which the added thickness mostly repeats.", "note": "This is one small glass. Its step scatters from glass to glass by 0.6 to 1.2 V, depending on the layer, so only the mean of many is a prediction. A state's shares are as our DFT code divides it among the atoms, and another division would give other shares.", "caution": "Some of these results are doubtful; see the notes after them.", "zero_of_the_shifts": "The blank only adds HfO₂ to HfO₂, which should shift nothing, yet its vacuum step lies 0.26 ± 0.05 V from that of the stack with no layer, for an unknown cause. So the zero of these shifts is unsure by about that much, and those from the blank were mostly more negative than the measured ones.", "threshold_shift_of_all_cells_V": {"mean": -0.675, "standard_error": 0.064, "cells": 128, "mean_from_the_stack_with_no_layer": -0.411}, "r2SCAN": {"vacuum_step_hafnia_less_silica_eV": -0.347, "slab_gap_eV": 4.021, "highest_filled_state_shares": {"O": 0.95, "Si": 0.0, "Hf": 0.04, "La": 0.0, "Pm": 0.01}, "lowest_empty_state_shares": {"O": 0.56, "Si": 0.17, "Hf": 0.01, "La": 0.15, "Pm": 0.1}, "threshold_shift_V": -0.708, "largest_force_left_eV_per_angstrom": 0.971, "dopants": {"La": {"effective_coordination_number": 5.52, "oxygen_bond_angstrom": 2.422, "share_of_its_oxygens_on_Si": 0.54, "share_of_its_oxygens_on_Hf": 0.58}, "Pm": {"effective_coordination_number": 5.76, "oxygen_bond_angstrom": 2.394, "share_of_its_oxygens_on_Si": 0.67, "share_of_its_oxygens_on_Hf": 0.33}}, "Si_O_Si_bridges": 38, "oxygens_on_one_Si": 19, "O_O_bonds": 0}, "structure_from_the_learned_potentials": {"cell_angstrom": [10.5, 10.5, 30.0], "elements": "O Si O O O Si Si Si Si O O Si O O Si O O Si O O O Si O O O O O Si Si Si O O O O O Si O Si O Si O O O Si Si O O O Si Si O O Si O Si O O O O O O Si O O Si O O O O O O Si Hf O O Hf O Hf O Hf O O Hf O Hf O O O O O Hf Hf Hf O O Hf O O O Hf O Hf O Hf O O O O Hf Hf Hf Hf O Hf O O O Hf O O O O O Hf O Hf O O O O Hf O O O O Hf O O O O O Hf O O O La La O O O O O La O Pm Pm O Pm O O Pm O O La", "tags": "00010110100001111010110111100011010001011100000110011110100001100101011122221121112222111111222122112222111122111222211221212211111221112122221111111111111111111111", "positions_angstrom": [[9.705, 2.914, 5.566], [5.353, 4.503, 6.977], [2.316, 9.972, 6.091], [6.018, 4.012, 11.14], [0.91, 6.389, 7.906], [4.386, 2.112, 16.538], [6.725, 9.723, 11.234], [0.956, 6.766, 6.307], [0.471, 9.543, 13.578], [6.154, 0.969, 8.172], [7.594, 1.298, 6.004], [10.492, 2.656, 8.716], [0.578, 3.699, 7.621], [9.492, 9.951, 13.015], [3.02, 1.464, 11.074], [2.94, 8.941, 16.662], [2.142, 10.32, 10.582], [9.18, 1.547, 6.342], [5.422, 10.21, 10.387], [6.654, 5.392, 6.597], [1.911, 5.07, 14.977], [2.237, 8.613, 11.266], [1.204, 1.643, 9.094], [1.78, 7.562, 10.144], [7.397, 6.116, 13.967], [3.35, 3.395, 16.435], [5.894, 2.487, 17.016], [7.882, 5.614, 7.603], [3.874, 9.891, 6.627], [2.011, 6.292, 9.092], [0.281, 8.382, 14.653], [7.533, 8.828, 10.152], [5.508, 2.968, 6.46], [1.998, 2.701, 11.4], [10.183, 0.298, 5.993], [0.75, 9.684, 6.556], [4.953, 0.424, 5.925], [7.756, 7.256, 9.901], [9.308, 1.839, 7.941], [3.411, 4.811, 15.542], [10.023, 0.124, 10.473], [3.71, 5.967, 16.723], [0.666, 5.363, 5.484], [6.073, 1.426, 6.607], [3.725, 6.947, 6.79], [9.153, 5.271, 6.758], [5.13, 4.514, 8.598], [1.926, 4.957, 9.992], [1.003, 4.002, 10.989], [10.303, 4.247, 6.299], [4.221, 5.457, 6.332], [10.245, 3.47, 10.08], [0.816, 0.123, 9.52], [9.847, 1.968, 12.467], [6.286, 4.756, 9.76], [3.804, 10.355, 8.191], [7.64, 0.557, 11.558], [2.442, 7.147, 5.854], [4.506, 8.368, 6.552], [0.769, 9.697, 8.189], [0.193, 8.203, 6.09], [7.743, 6.022, 15.59], [0.979, 8.616, 12.28], [7.91, 7.113, 8.253], [4.909, 0.551, 9.141], [1.488, 0.231, 13.93], [7.689, 4.542, 8.824], [3.992, 1.744, 9.817], [3.37, 6.848, 8.386], [3.598, 8.431, 12.021], [6.352, 6.381, 10.212], [9.246, 0.626, 11.888], [0.924, 6.447, 24.077], [0.916, 2.444, 22.509], [0.924, 4.97, 22.693], [4.422, 1.193, 24.09], [9.59, 1.082, 20.241], [2.741, 9.939, 18.495], [2.674, 5.296, 24.51], [1.121, 1.846, 20.341], [6.576, 6.752, 16.531], [6.158, 1.243, 19.731], [6.171, 3.856, 22.983], [6.174, 0.044, 24.516], [0.92, 1.189, 24.089], [7.92, 10.223, 22.695], [6.152, 8.902, 20.974], [3.039, 6.519, 19.76], [0.871, 5.354, 17.814], [0.904, 3.227, 19.01], [4.804, 7.873, 16.564], [4.505, 2.408, 20.363], [7.922, 6.445, 24.08], [4.419, 7.693, 22.502], [0.922, 10.225, 22.688], [9.832, 4.691, 19.092], [2.671, 2.486, 24.464], [7.917, 2.446, 22.504], [2.665, 8.902, 20.744], [7.965, 2.487, 16.17], [6.174, 7.736, 24.457], [7.921, 1.194, 24.088], [4.423, 10.221, 22.701], [2.672, 3.854, 22.988], [9.472, 3.703, 20.88], [8.857, 6.737, 10.947], [7.246, 2.17, 14.416], [6.279, 8.919, 12.539], [6.172, 9.108, 22.985], [9.671, 9.11, 22.974], [6.202, 0.009, 18.008], [2.387, 4.721, 19.133], [9.693, 8.546, 20.652], [4.423, 6.44, 24.085], [2.666, 7.738, 24.455], [9.664, 2.49, 24.466], [7.918, 7.696, 22.495], [1.059, 7.605, 20.352], [0.68, 5.699, 20.265], [9.673, 5.301, 24.507], [4.421, 4.969, 22.694], [4.513, 4.694, 14.332], [9.672, 7.741, 24.445], [4.514, 7.797, 20.391], [4.419, 2.442, 22.504], [2.671, 9.107, 22.98], [2.624, 3.543, 20.885], [1.091, 8.455, 18.517], [7.512, 9.088, 18.77], [5.674, 9.645, 16.275], [7.726, 7.737, 20.252], [9.673, 0.046, 24.505], [6.172, 5.294, 24.508], [3.849, 1.148, 12.385], [8.227, 3.364, 18.626], [7.955, 2.332, 20.374], [2.667, 0.044, 24.508], [5.997, 6.566, 19.876], [7.922, 4.973, 22.692], [0.924, 7.695, 22.491], [6.169, 2.487, 24.459], [9.67, 3.858, 22.989], [6.25, 3.568, 20.852], [1.147, 0.618, 18.619], [4.222, 3.807, 18.948], [9.653, 10.068, 18.411], [0.775, 2.711, 14.132], [4.46, 7.744, 14.637], [7.635, 4.51, 16.209], [4.644, 8.913, 18.674], [9.888, 2.44, 15.748], [9.289, 6.495, 15.633], [6.306, 4.831, 18.317], [0.511, 4.695, 12.345], [5.609, 2.816, 13.199], [5.404, 6.768, 12.81], [8.516, 6.196, 19.17], [3.886, 9.972, 14.171], [3.029, 1.013, 20.212], [7.939, 0.772, 17.343], [1.201, 7.018, 16.344], [4.36, 1.564, 15.011], [3.999, 0.937, 17.641], [9.675, 6.637, 13.059]]}, "structure_after_r2SCAN": {"cell_angstrom": [10.5, 10.5, 30.0], "elements": "O Si O O O Si Si Si Si O O Si O O Si O O Si O O O Si O O O O O Si Si Si O O O O O Si O Si O Si O O O Si Si O O O Si Si O O Si O Si O O O O O O Si O O Si O O O O O O Si Hf O O Hf O Hf O Hf O O Hf O Hf O O O O O Hf Hf Hf O O Hf O O O Hf O Hf O Hf O O O O Hf Hf Hf Hf O Hf O O O Hf O O O O O Hf O Hf O O O O Hf O O O O Hf O O O O O Hf O O O La La O O O O O La O Pm Pm O Pm O O Pm O O La", "tags": "00010110100001111010110111100011010001011100000110011110100001100101011122221121112222111111222122112222111122111222211221212211111221112122221111111111111111111111", "positions_angstrom": [[9.705, 2.914, 5.566], [5.353, 4.503, 6.977], [2.316, 9.972, 6.091], [6.043, 4.108, 11.151], [0.91, 6.389, 7.906], [4.817, 1.839, 16.064], [6.776, 9.698, 11.247], [0.956, 6.766, 6.307], [0.681, 9.614, 13.719], [6.154, 0.969, 8.172], [7.594, 1.298, 6.004], [10.492, 2.656, 8.716], [0.578, 3.699, 7.621], [9.722, 9.904, 13.017], [3.064, 1.39, 11.07], [3.32, 8.642, 16.083], [2.12, 10.271, 10.61], [9.18, 1.547, 6.342], [5.518, 10.253, 10.368], [6.654, 5.392, 6.597], [2.362, 4.911, 14.496], [2.278, 8.543, 11.306], [1.204, 1.643, 9.094], [1.686, 7.505, 10.208], [7.723, 5.932, 13.58], [3.577, 2.96, 15.773], [6.233, 2.562, 16.363], [7.882, 5.614, 7.603], [3.874, 9.891, 6.627], [2.011, 6.292, 9.092], [0.449, 8.869, 15.126], [7.594, 8.818, 10.169], [5.508, 2.968, 6.46], [2.088, 2.66, 11.369], [10.183, 0.298, 5.993], [0.75, 9.684, 6.556], [4.953, 0.424, 5.925], [7.748, 7.266, 9.85], [9.308, 1.839, 7.941], [3.792, 4.493, 15.099], [10.016, 0.025, 10.439], [4.108, 5.5, 16.39], [0.666, 5.363, 5.484], [6.073, 1.426, 6.607], [3.725, 6.947, 6.79], [9.153, 5.271, 6.758], [5.13, 4.514, 8.598], [2.005, 4.907, 9.919], [1.105, 3.94, 10.931], [10.303, 4.247, 6.299], [4.221, 5.457, 6.332], [10.284, 3.486, 10.068], [0.822, 0.109, 9.526], [10.093, 1.899, 12.351], [6.294, 4.776, 9.73], [3.804, 10.355, 8.191], [7.735, 0.49, 11.631], [2.442, 7.147, 5.854], [4.506, 8.368, 6.552], [0.769, 9.697, 8.189], [0.193, 8.203, 6.09], [8.188, 5.825, 15.176], [1.217, 8.447, 12.564], [7.91, 7.113, 8.253], [4.909, 0.551, 9.141], [1.828, 0.239, 13.724], [7.689, 4.542, 8.824], [3.988, 1.734, 9.786], [3.37, 6.848, 8.386], [3.74, 8.389, 11.8], [6.331, 6.415, 10.149], [9.374, 0.577, 11.91], [1.328, 5.974, 23.359], [1.32, 1.972, 21.791], [1.328, 4.497, 21.975], [4.826, 0.72, 23.371], [9.946, 0.624, 19.396], [3.082, 9.568, 18.0], [3.078, 4.824, 23.791], [1.363, 1.501, 19.6], [6.948, 6.436, 16.083], [6.562, 0.775, 19.092], [6.576, 3.384, 22.265], [6.578, -0.428, 23.797], [1.325, 0.717, 23.371], [8.324, 9.751, 21.977], [6.566, 8.522, 20.235], [3.422, 6.105, 19.123], [1.213, 5.056, 17.087], [1.328, 2.854, 18.211], [5.116, 7.467, 16.103], [4.84, 1.951, 19.632], [8.327, 5.973, 23.362], [4.823, 7.221, 21.783], [1.326, 9.752, 21.969], [10.233, 4.274, 18.358], [3.075, 2.014, 23.745], [8.322, 1.974, 21.785], [3.054, 8.492, 20.022], [8.314, 2.256, 15.743], [6.579, 7.263, 23.739], [8.326, 0.722, 23.369], [4.827, 9.748, 21.982], [3.076, 3.382, 22.269], [9.99, 3.157, 20.14], [8.878, 6.618, 10.751], [7.766, 2.154, 13.909], [6.283, 8.844, 12.497], [6.576, 8.635, 22.267], [10.076, 8.638, 22.255], [6.599, -0.568, 17.505], [2.792, 4.346, 18.397], [10.108, 8.088, 20.046], [4.827, 5.968, 23.366], [3.07, 7.266, 23.736], [10.069, 2.018, 23.747], [8.322, 7.223, 21.776], [1.427, 7.168, 19.666], [1.063, 5.256, 19.546], [10.078, 4.828, 23.789], [4.826, 4.497, 21.976], [4.955, 4.401, 13.944], [10.077, 7.269, 23.726], [4.924, 7.331, 19.742], [4.823, 1.97, 21.786], [3.075, 8.634, 22.261], [3.008, 3.148, 20.162], [1.469, 8.069, 17.851], [8.059, 8.635, 18.037], [6.022, 9.178, 15.697], [8.203, 7.354, 19.586], [10.078, -0.426, 23.787], [6.577, 4.822, 23.79], [3.984, 1.042, 12.287], [8.602, 2.925, 17.964], [8.346, 1.834, 19.668], [3.072, -0.428, 23.79], [6.439, 6.137, 19.381], [8.326, 4.501, 21.974], [1.329, 7.223, 21.772], [6.573, 2.014, 23.74], [10.075, 3.386, 22.27], [6.614, 3.111, 20.13], [1.542, 0.259, 17.857], [4.582, 3.366, 18.249], [10.102, 9.764, 17.203], [1.111, 2.619, 14.04], [4.577, 7.272, 14.237], [8.358, 4.335, 15.803], [5.026, 8.457, 18.036], [10.282, 1.856, 15.594], [9.704, 6.447, 15.094], [6.71, 4.479, 17.824], [0.65, 4.677, 12.259], [5.911, 2.479, 12.918], [5.685, 6.34, 12.615], [8.912, 5.763, 18.557], [4.268, 9.611, 13.865], [3.297, 0.6, 19.591], [8.091, 0.414, 16.658], [1.599, 6.82, 15.794], [4.977, 1.16, 14.606], [4.535, 0.665, 17.203], [9.912, 6.604, 12.697]]}, "notes_on_the_results": {"known_limit": "Where our DFT code holds a lanthanide's 4f shell in the core, it uses pslibrary's PAW files with an added f projector. That projector was set by agreement with VASP, so a repeat in VASP isn't wholly independent. "}, "run_times": ["melt and quench of 2 cells with the learned potential PET-MAD, 64 runs (164 atoms): 2,078 to 4,706 s each on 4 vCPUs (AMD EPYC, Intel Xeon).", "r²SCAN relaxation in our DFT code, 128 runs (164 atoms): 149 to 1,070 s each on 16 vCPUs (AMD EPYC, Intel Xeon).", "HSE06 single point in our DFT code, 4 runs (164 atoms): 526 to 915 s each on 16 vCPUs (AMD EPYC, Intel Xeon)."]}